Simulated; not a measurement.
{"formula": "V5RhPd4", "space_group": "P4/mmm", "property": "relaxed structure and formation energy", "method": {"name": "r²SCAN", "program": "dft", "known_error": "On magnetic metals in our tests, it missed measured formation enthalpies by 0.08 eV per atom and volumes by 2% on average. Its competing phases and elements may have used any of our builds. Put on one zero, their energies agreed within 0.13 meV per atom in nine of ten, but about one magnetic run in fifty ended in another state."}, "notes": ["A learned potential took the relaxation's first steps, and DFT finished it. No distortion of lower symmetry was looked for, except any that an order of spins or orbitals brings, so the crystal may be unstable against one.", "The hull is built from a list of measured and predicted phases of these elements, in the same method. Most of those were relaxed by a learned potential and then loosely by DFT, which in a few left the potential's cell as it was.", "In our tests the cohesive energies of 22 transition metals missed by 0.4 eV per atom on average, and a compound carries its elements' errors in proportion.", "The states at the Fermi level are averaged over about 0.1 eV.", "A label such as V1 counts that element's sites, in the structure's order.", "The formation energy is relative to bcc V, fcc Rh and fcc Pd (ferromagnetic in r²SCAN, unlike the real metal; the moments lower that metal by about 10 meV per Pd atom).", "Our list of phases has no other structure of this formula, so none was compared.", "r²SCAN can give a metal moments that are too large, or that the real one lacks, and can choose the wrong order."], "values": {"formation_energy_eV_per_atom": -0.261, "energy_above_hull_meV_per_atom": 73, "cohesive_energy_eV_per_atom": 4.78, "band_gap_eV": 0.0, "states_at_fermi_level_per_eV_per_atom": 0.8, "unenhanced_sommerfeld_coefficient_mJ_per_K2_per_mol_of_atoms": 1.89, "density_g_per_cm3": 9.23, "volume_Å3_per_atom": 14.09, "magnetic_order": "antiferromagnetic", "kind_of_order_is_decided_in_this_method": true, "net_moment_μB_per_formula_unit": 0.0, "dimensions_of_bonding": 3, "is_polar": false, "nearest_neighbours_Å": {"V–Rh": 2.64, "Pd–Pd": 2.71, "V–V": 2.71}, "neighbours": {"V1": "4 V at 2.71 Å and 8 Pd at 2.73 Å [cuboctahedron]", "V2": "4 V at 2.71 Å and 8 Pd at 2.72 Å [cuboctahedron]", "V3": "4 Rh at 2.64 Å, 4 V at 2.71 Å and 4 Pd at 2.74 Å [cuboctahedron]", "Rh": "8 V at 2.64 Å and 4 Rh at 2.71 Å [cuboctahedron]", "Pd1": "4 Pd at 2.71 Å and 8 V (4 at 2.72 and 4 at 2.73 Å) [cuboctahedron]", "Pd2": "4 Pd at 2.71 Å and 8 V (4 at 2.72 and 4 at 2.74 Å) [cuboctahedron]"}, "shortest_distances_of_other_pairs_Å": {"Rh–Pd": 3.77}, "lowest_mixture_of_other_formulas": [{"formula": "VPd2", "space_group": "Immm", "share_of_atoms": 0.6, "formation_energy_eV_per_atom": -0.314, "structure_is_from": "the Materials Project"}, {"formula": "V3Rh", "space_group": "Pm-3n", "share_of_atoms": 0.4, "formation_energy_eV_per_atom": -0.365, "structure_is_from": "the Materials Project"}], "energy_above_that_mixture_meV_per_atom": 73}, "structure": {"cell": {"a": 2.711, "c": 19.167}, "sites": [["V", "1a", 0, 0, 0], ["V", "2g", 0, 0, 0.2022], ["V", "2g", 0, 0, 0.4055], ["Rh", "1d", 0.5, 0.5, 0.5], ["Pd", "2h", 0.5, 0.5, 0.1012], ["Pd", "2h", 0.5, 0.5, 0.3032]], "relaxed_in": "r²SCAN", "before_relaxation": {"source": "a calculated one from the Alexandria database", "space_group": "P4/mmm", "cell": {"a": 2.696, "c": 19.416}, "sites": [["V", "1a", 0, 0, 0], ["V", "2g", 0, 0, 0.2021], ["V", "2g", 0, 0, 0.405], ["Rh", "1d", 0.5, 0.5, 0.5], ["Pd", "2h", 0.5, 0.5, 0.1009], ["Pd", "2h", 0.5, 0.5, 0.3023]]}}, "run_times": {"relaxation_and_ground_state": ["The learned potential PET-OMat, first guess at the structure, which DFT may not use (10 atoms): 13 s on 4 vCPUs (AMD EPYC).", "r²SCAN single point, 24 runs: from 7 s (10 atoms, 242 k-points, light settings) to 87 s (10 atoms, 242 k-points, spin-polarised, light settings) on 4 vCPUs, summing to 13 min.", "r²SCAN single point, 19 runs (spin-polarised): from 12 s (10 atoms, 676 k-points) to 83 s (20 atoms, 312 k-points) on 16 vCPUs, summing to 10 min.", "r²SCAN relaxation, 13 runs: from 7 s (10 atoms, 676 k-points, 4 steps) to 92 s (20 atoms, 169 k-points, spin-polarised, 6 steps) on 16 vCPUs, summing to 9.2 min.", "r²SCAN single point with band energies (20 atoms, 392 k-points, bands at 111 k-points, spin-polarised): 59 s on 16 vCPUs (AMD EPYC).", "Together these used 6.3 vCPU-hours."]}}